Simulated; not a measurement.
{"material": "amorphous SiO₂/largely crystalline HfO₂ with an oxide layer of 75% Ta and 25% In", "family": "dipole layers between amorphous silica and largely crystalline hafnia", "design": {"dopant": "In", "codopant": "Ta", "share": 75}, "added_cations_1e14_per_cm2": {"In": 1.81, "Ta": 5.44}, "method": "Learned potentials made this structure. NEP89 quenched the two films, and PET-MAD relaxed them, and then, with every mass set to 25 u, melted the middle of the stack at 5000 K, held it at 3200 K for 4.5 ps, cooled it to 1400 K in 9 ps and then to 100 K, and relaxed it. r²SCAN at 500 eV (PAW, Γ point, dipole correction) then relaxed it for up to 12 steps, towards 0.12 eV/Å. Atoms tagged 0 stayed where the potentials put them, and those tagged 2 moved as one body. The undoped stacks' and crystalline oxides' values were calculated beforehand in the DFT code, with the same PAW files. A threshold shift is the vacuum step of a blank, which is the same stack with a layer of HfO₂, less this stack's.", "check_against_measurements": "This method missed its check: for six elements, differences between mean shifts were 0.32 V off, where 0.25 was allowed and predicting no change gives 0.44. That supports a large change's direction, and not its size. The other quantities are unchecked. No measured shift was compared for In.", "limits": "There is no silicon channel, gate metal or fixed charge, and the layer was put at the interface by hand. The potentials have no explicit long-range electrostatics. PET-MAD's energies favour large dipoles more than r²SCAN's do, so it probably exaggerates differences between layers. The slab's free faces can set its gap. The melt's height is fixed by an assumed volume for each oxide, which the added thickness mostly repeats.", "note": "This is one small glass. Its step scatters from glass to glass by 0.6 to 1.2 V, depending on the layer, so only the mean of many is a prediction. A state's shares are as the DFT code divides it among the atoms, and another division would give other shares.", "zero_of_the_shifts": "The blank only adds HfO₂ to HfO₂, which should shift nothing, yet its vacuum step lies 0.26 ± 0.05 V from that of the stack with no layer, for an unknown cause. So the zero of these shifts is unsure by about that much, and those from the blank were mostly more negative than the measured ones. This layer's mean shift is negative from the blank and positive from the stack with no layer, so the calculation doesn't show which way it moves a threshold.", "threshold_shift_of_all_cells_V": {"mean": -0.148, "standard_error": 0.063, "cells": 125, "mean_from_the_stack_with_no_layer": 0.108}, "r2SCAN": {"vacuum_step_hafnia_less_silica_eV": -0.736, "slab_gap_eV": 3.156, "highest_filled_state_shares": {"Si": 0.0, "O": 0.94, "Hf": 0.05, "In": 0.0, "Ta": 0.0}, "lowest_empty_state_shares": {"Si": 0.06, "O": 0.5, "Hf": 0.02, "In": 0.37, "Ta": 0.05}, "threshold_shift_V": -1.286, "largest_force_left_eV_per_angstrom": 0.091, "dopants": {"In": {"effective_coordination_number": 4.66, "oxygen_bond_angstrom": 2.138, "share_of_its_oxygens_on_Si": 0.5, "share_of_its_oxygens_on_Hf": 0.2}, "Ta": {"effective_coordination_number": 4.96, "oxygen_bond_angstrom": 1.934, "share_of_its_oxygens_on_Si": 0.31, "share_of_its_oxygens_on_Hf": 0.46}}, "Si_O_Si_bridges": 43, "oxygens_on_one_Si": 10, "O_O_bonds": 0}, "structure_from_the_learned_potentials": {"cell_angstrom": [10.5, 10.5, 30.0], "elements": "Si O Si O Si O Si Si O O O Si O Si O O O Si O O O O Si O Si O O O O Si O O O O O O Si Si Si Si Si O O O O O Si O O O O O O O O O Si O O O Si Si O O O Si O Si O O Si Si O O Hf Hf O O Hf O Hf O O O O Hf Hf O Hf O Hf O O Hf O O O O O Hf O Hf O O O O Hf O O O O Hf O O Hf O O Hf Hf O O Hf O Hf Hf O Hf O O O Hf O O O Hf O O O O O O Hf Hf O O O O O O O O O O O O O O O In Ta O O O Ta In O Ta Ta Ta Ta", "tags": "01010000111111011111110110011001001011101000011110000010000101001101001012122112212112211222111221112121111122121111221112221212122122122212122211111111111111111111111111", "positions_angstrom": [[3.743, 9.258, 7.486], [6.746, 4.584, 9.563], [0.996, 9.025, 6.645], [6.195, 2.616, 11.037], [5.669, 6.847, 7.652], [3.729, 0.395, 7.7], [1.188, 6.043, 6.325], [9.689, 3.949, 6.094], [10.296, 1.797, 14.21], [2.203, 7.388, 13.146], [0.756, 3.954, 12.795], [8.706, 1.121, 9.584], [1.302, 7.862, 10.563], [0.858, 4.947, 11.526], [6.398, 7.084, 9.077], [8.353, 9.447, 13.38], [6.846, 1.71, 20.287], [6.347, 7.388, 12.109], [0.193, 4.508, 10.133], [7.426, 1.108, 12.539], [4.496, 6.635, 15.286], [2.318, 5.554, 11.205], [3.985, 4.706, 6.447], [2.242, 10.136, 13.207], [3.873, 5.459, 11.724], [5.349, 4.508, 5.521], [6.988, 3.467, 7.355], [8.786, 2.361, 10.641], [2.702, 0.013, 15.791], [10.188, 5.199, 8.76], [9.614, 4.097, 7.721], [1.29, 1.705, 11.901], [8.946, 6.193, 9.044], [3.477, 3.138, 6.685], [0.006, 6.243, 12.127], [4.702, 2.614, 8.767], [7.623, 2.572, 11.809], [9.733, 8.898, 13.971], [5.517, 3.516, 9.907], [4.295, 1.884, 7.382], [0.977, 2.43, 13.311], [2.595, 9.152, 6.337], [4.532, 5.652, 7.697], [8.241, 4.316, 5.389], [0.747, 9.041, 8.255], [4.414, 4.398, 10.672], [0.965, 7.616, 12.11], [8.573, 10.294, 10.588], [0.093, 8.851, 12.601], [8.18, 1.117, 6.35], [0.695, 7.567, 5.978], [9.844, 1.242, 8.36], [0.072, 10.287, 6.156], [0.232, 5.026, 5.508], [2.038, 10.329, 10.382], [2.716, 5.594, 5.922], [6.854, 4.629, 6.203], [5.634, 1.477, 6.57], [7.288, 1.22, 8.761], [7.961, 3.844, 12.735], [9.772, 1.103, 6.708], [7.725, 10.098, 12.017], [5.046, 8.304, 7.15], [3.22, 8.6, 8.879], [7.514, 6.501, 11.298], [7.452, 6.03, 9.719], [6.85, 6.189, 6.713], [1.786, 8.982, 9.521], [0.929, 5.877, 7.936], [10.278, 2.436, 5.91], [2.359, 0.488, 11.816], [7.044, 1.832, 7.265], [4.938, 2.072, 14.586], [3.07, 3.066, 22.599], [4.951, 1.107, 19.213], [1.821, 6.558, 24.185], [5.924, 4.813, 24.609], [9.759, 7.754, 20.868], [0.05, 1.157, 18.969], [0.674, 4.809, 24.611], [1.822, 3.061, 24.185], [4.285, 3.133, 18.98], [8.319, 3.06, 22.599], [7.584, 8.715, 16.295], [9.586, 2.92, 18.958], [9.733, 8.309, 23.081], [7.071, 3.061, 24.186], [7.465, 3.897, 18.318], [2.912, 3.16, 20.546], [0.677, 8.309, 24.605], [4.484, 8.313, 23.081], [5.598, 10.062, 22.796], [4.24, 4.793, 20.96], [5.538, 4.692, 18.799], [4.463, 6.378, 18.902], [0.676, 1.311, 24.608], [8.318, 6.564, 22.598], [9.431, 1.188, 20.833], [3.654, 10.065, 18.881], [5.177, 8.451, 19.117], [3.117, 4.814, 24.557], [7.863, 6.725, 20.606], [0.347, 6.557, 22.796], [8.958, 9.929, 18.883], [1.711, 4.996, 20.307], [0.992, 10.416, 17.571], [7.774, 10.38, 20.549], [10.089, 7.875, 17.132], [0.349, 3.061, 22.795], [3.068, 10.06, 22.597], [5.557, 1.488, 17.283], [9.734, 4.809, 23.082], [0.14, 5.254, 17.669], [6.31, 10.104, 19.077], [9.091, 3.676, 17.082], [2.145, 2.053, 14.459], [8.368, 1.314, 24.557], [1.82, 10.059, 24.182], [2.532, 9.034, 17.428], [4.158, 1.536, 20.99], [4.271, 8.138, 20.904], [9.734, 1.312, 23.081], [5.926, 1.311, 24.61], [7.07, 6.562, 24.184], [8.175, 3.319, 20.353], [3.118, 8.311, 24.556], [3.184, 6.487, 20.468], [3.118, 1.313, 24.55], [7.003, 8.479, 20.837], [8.365, 4.812, 24.554], [4.484, 4.812, 23.082], [9.456, 4.947, 20.9], [8.369, 8.312, 24.557], [8.318, 10.063, 22.6], [0.221, 6.297, 19.684], [5.597, 3.062, 22.797], [3.068, 6.562, 22.598], [5.926, 8.314, 24.608], [6.803, 7.018, 13.648], [0.345, 10.06, 22.795], [6.794, 7.4, 18.488], [4.486, 1.311, 23.079], [7.072, 10.061, 24.186], [5.597, 6.563, 22.794], [9.207, 5.133, 15.539], [1.903, 7.519, 16.021], [3.667, 5.04, 13.277], [1.838, 7.5, 19.151], [1.621, 1.9, 19.744], [4.473, 8.523, 17.153], [3.864, 1.039, 12.185], [7.802, 2.752, 15.84], [6.534, 8.972, 11.735], [10.492, 2.066, 16.873], [1.523, 5.187, 15.23], [8.899, 6.598, 18.845], [4.859, 6.795, 11.729], [9.71, 7.338, 14.51], [8.488, 5.66, 13.553], [3.814, 0.55, 14.093], [10.373, 9.83, 15.129], [6.827, 4.941, 20.448], [5.005, 9.695, 14.316], [0.863, 0.854, 15.638], [5.792, 8.184, 15.469], [5.389, 4.344, 16.75], [5.945, 2.732, 16.03], [8.42, 8.335, 17.888], [0.213, 6.347, 16.114], [2.896, 6.297, 14.541]]}, "structure_after_r2SCAN": {"cell_angstrom": [10.5, 10.5, 30.0], "elements": "Si O Si O Si O Si Si O O O Si O Si O O O Si O O O O Si O Si O O O O Si O O O O O O Si Si Si Si Si O O O O O Si O O O O O O O O O Si O O O Si Si O O O Si O Si O O Si Si O O Hf Hf O O Hf O Hf O O O O Hf Hf O Hf O Hf O O Hf O O O O O Hf O Hf O O O O Hf O O O O Hf O O Hf O O Hf Hf O O Hf O Hf Hf O Hf O O O Hf O O O Hf O O O O O O Hf Hf O O O O O O O O O O O O O O O In Ta O O O Ta In O Ta Ta Ta Ta", "tags": "01010000111111011111110110011001001011101000011110000010000101001101001012122112212112211222111221112121111122121111221112221212122122122212122211111111111111111111111111", "positions_angstrom": [[3.743, 9.258, 7.486], [6.754, 4.579, 9.559], [0.996, 9.025, 6.645], [6.164, 2.588, 11.001], [5.669, 6.847, 7.652], [3.729, 0.395, 7.7], [1.188, 6.043, 6.325], [9.689, 3.949, 6.094], [10.146, 1.756, 14.0], [2.161, 7.384, 13.087], [0.638, 4.005, 12.76], [8.704, 1.114, 9.573], [1.338, 7.876, 10.539], [0.814, 4.97, 11.486], [6.398, 7.084, 9.077], [8.249, 9.383, 13.267], [6.581, 1.799, 20.054], [6.262, 7.417, 12.027], [0.167, 4.472, 10.108], [7.38, 1.082, 12.484], [4.44, 6.685, 15.227], [2.284, 5.525, 11.15], [3.985, 4.706, 6.447], [2.124, 10.205, 13.055], [3.836, 5.469, 11.666], [5.349, 4.508, 5.521], [6.988, 3.467, 7.355], [8.77, 2.346, 10.63], [2.546, 0.06, 15.623], [10.188, 5.199, 8.76], [9.614, 4.097, 7.721], [1.204, 1.797, 11.744], [8.946, 6.193, 9.044], [3.477, 3.138, 6.685], [-0.038, 6.281, 12.022], [4.702, 2.614, 8.767], [7.588, 2.552, 11.776], [9.64, 8.889, 13.862], [5.51, 3.521, 9.896], [4.295, 1.884, 7.382], [0.838, 2.457, 13.173], [2.595, 9.152, 6.337], [4.532, 5.652, 7.697], [8.241, 4.316, 5.389], [0.747, 9.041, 8.255], [4.402, 4.408, 10.629], [0.928, 7.638, 12.065], [8.554, 10.271, 10.54], [0.025, 8.865, 12.509], [8.18, 1.117, 6.35], [0.695, 7.567, 5.978], [9.844, 1.242, 8.36], [0.072, 10.287, 6.156], [0.232, 5.026, 5.508], [1.965, 10.395, 10.263], [2.716, 5.594, 5.922], [6.854, 4.629, 6.203], [5.634, 1.477, 6.57], [7.288, 1.22, 8.761], [7.897, 3.852, 12.661], [9.772, 1.103, 6.708], [7.649, 10.085, 11.929], [5.046, 8.304, 7.15], [3.22, 8.6, 8.879], [7.48, 6.511, 11.287], [7.451, 6.025, 9.71], [6.85, 6.189, 6.713], [1.785, 8.993, 9.5], [0.929, 5.877, 7.936], [10.278, 2.436, 5.91], [2.271, 0.575, 11.683], [7.044, 1.832, 7.265], [4.755, 2.185, 14.37], [2.808, 3.154, 22.309], [4.696, 1.199, 18.962], [1.56, 6.646, 23.895], [5.663, 4.9, 24.319], [9.492, 7.821, 20.511], [-0.213, 1.225, 18.723], [0.413, 4.897, 24.322], [1.56, 3.148, 23.895], [3.958, 3.192, 18.688], [8.058, 3.148, 22.31], [7.586, 8.728, 16.015], [9.31, 2.982, 18.726], [9.471, 8.396, 22.791], [6.81, 3.148, 23.896], [7.162, 3.922, 18.045], [2.629, 3.246, 20.273], [0.415, 8.397, 24.316], [4.222, 8.4, 22.791], [5.337, 10.15, 22.506], [4.009, 4.857, 20.651], [5.243, 4.737, 18.571], [4.276, 6.474, 18.641], [0.415, 1.399, 24.318], [8.057, 6.651, 22.309], [9.172, 1.258, 20.569], [3.434, 10.119, 18.682], [5.0, 8.548, 18.888], [2.856, 4.902, 24.268], [7.622, 6.779, 20.311], [0.086, 6.645, 22.506], [8.73, 10.006, 18.607], [1.474, 5.082, 20.059], [0.82, 10.489, 17.385], [7.525, 10.462, 20.271], [10.061, 7.856, 17.06], [0.088, 3.149, 22.505], [2.806, 10.148, 22.308], [5.315, 1.545, 17.031], [9.472, 4.896, 22.792], [0.009, 5.233, 17.496], [6.073, 10.229, 18.828], [8.843, 3.721, 16.871], [1.982, 2.1, 14.334], [8.107, 1.402, 24.267], [1.558, 10.147, 23.893], [2.337, 9.089, 17.254], [3.889, 1.632, 20.717], [4.043, 8.214, 20.641], [9.472, 1.399, 22.792], [5.664, 1.398, 24.321], [6.808, 6.649, 23.894], [7.905, 3.391, 20.103], [2.857, 8.398, 24.266], [2.964, 6.575, 20.192], [2.856, 1.4, 24.261], [6.761, 8.549, 20.525], [8.104, 4.9, 24.264], [4.222, 4.9, 22.792], [9.21, 5.027, 20.624], [8.107, 8.399, 24.268], [8.056, 10.15, 22.31], [-0.013, 6.339, 19.386], [5.336, 3.149, 22.507], [2.807, 6.649, 22.309], [5.665, 8.401, 24.318], [6.675, 7.053, 13.57], [0.084, 10.148, 22.506], [6.618, 7.548, 18.173], [4.224, 1.398, 22.79], [6.81, 10.149, 23.896], [5.336, 6.651, 22.504], [9.103, 5.16, 15.369], [1.8, 7.54, 15.841], [3.666, 5.056, 13.216], [1.65, 7.566, 18.901], [1.343, 1.981, 19.496], [4.302, 8.648, 16.929], [3.767, 1.106, 12.054], [7.593, 2.836, 15.586], [6.444, 8.987, 11.606], [10.243, 2.099, 16.663], [1.491, 5.166, 15.179], [8.627, 6.524, 18.534], [4.789, 6.824, 11.619], [9.644, 7.331, 14.388], [8.37, 5.693, 13.429], [3.685, 0.609, 13.971], [10.25, 9.833, 15.012], [6.581, 5.008, 20.175], [4.909, 9.781, 14.167], [0.699, 0.894, 15.476], [5.697, 8.278, 15.34], [5.08, 4.406, 16.522], [5.738, 2.825, 15.829], [8.312, 8.359, 17.656], [0.138, 6.34, 15.964], [2.856, 6.293, 14.488]]}, "run_times": ["melt and quench of 2 cells with the learned potential PET-MAD, 64 runs (170 atoms): 2,376 to 5,275 s each on 4 vCPUs (AMD EPYC, Intel Xeon).", "r²SCAN relaxation, 128 runs (170 atoms): 103 to 959 s each on 16 vCPUs (AMD EPYC, Intel Xeon).", "HSE06 single point, 4 runs (170 atoms): 453 to 756 s each on 16 vCPUs (AMD EPYC, Intel Xeon)."]}